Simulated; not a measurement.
{"series": "About 12 foreign atoms per nm² between two crystals of Si-terminated CoSi2(111)", "what_changes": "their element", "about": "These values are gathered from the members' own records, and the series may have further members that aren't given here. A pair of members is compared in the methods that have both. The methods disagree on it if two put it in opposite orders, each by more than any stated margin, and it's otherwise too close to tell if one is within that margin. Signs are counted likewise. A percentage is null where the mean size is within the margin. Agreement between methods doesn't show that they're right.", "quantities": [{"quantity": "the specific resistance at 300 K, in fΩ m²", "methods_and_checks": ["Landauer transmission at zero bias between perfect leads, by plane-wave DFT, with every method on one structure. The value is 1/G − (1/G₁ + 1/G₂)/2, where G₁ and G₂ are the ballistic conductances of the two leads alone. A join with foreign atoms is in the lowest form that was found with the conductors' faces free to rearrange, and not as a process would leave it. Leads of one conductor are aligned or twinned, so their clean join has no ordinary grain boundary and little or no resistance, whereas two conductors' has its own. Its values can differ twofold between nearly tied forms, or between repeats. This method missed its lab check. On sharp joins of 27 pairs of elemental metals, the main method differed from the resistances measured in cold, mostly sputtered multilayers by a factor of 1.8 on average, with 16 too high, and several off by over threefold. A magnet counted by a quarter of the sum of its two spins' resistances. Without the 4 pairs that mix most in those samples the mean factor was 1.6. Where two pairs' measurements differ by over 75%, it ordered them rightly 83% of the time. Through a layer of h-BN it was many orders of magnitude under the one measurement, whose transferred sheet may not have been in clean contact. We found no usable measurement for a conducting liner, a residue or a compound's join."], "agreement": {"margin": 0.02, "all methods": {"on_each_pair's_order": {"agree": 5, "disagree": 1}}, "PBEsol against r²SCAN": {"on_each_pair's_order": {"agree": 6, "disagree": 0}, "mean_difference": -30.4, "mean_absolute_difference_as_percent_of_the_mean_size": 24.6}, "LAK against r²SCAN": {"on_each_pair's_order": {"agree": 5, "disagree": 1}, "mean_difference": 9.95, "mean_absolute_difference_as_percent_of_the_mean_size": 8.0}}}, {"quantity": "the least work of separation that was found, with the foreign atoms free to take either face, in J/m²"}]}